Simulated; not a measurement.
{"formula": "Rb2EuCl4", "space_group": "I4/mmm", "property": "Mössbauer parameters", "of": {"nucleus": "151Eu"}, "method": {"name": "r²SCAN+rVV10", "program": "dft", "known_error": "In our tests its isomer shifts missed 26 measured ones by 1.3 mm/s on average, of a range of 14."}, "notes": ["The parameters are for atoms at rest. Velocities are for the γ ray of 21.54 keV. The coupling is eQVzz, for the ground level's tabulated quadrupole moment Q of +903 mb (Stone, IAEA, INDC(NDS)-0833, 2021).", "The isomer shift is against EuF₃, from the density at the nucleus by a straight line that is fitted to the measured shifts of 26 sites. It spreads the shifts of Eu(II) about half as widely again as they are measured. For Eu(III) it has held only in oxides and a fluoride. Beside Cl and Br, r²SCAN left that ion partly divalent, and its shift 4 mm/s too low. We haven't compared this nucleus's calculated couplings with measured ones.", "Spin–orbit coupling is left out, which can move the gradients at and beside Eu. In our tests it moved some heavy elements' by next to nothing, and Bi's in Bi₂Se₃ by over half.", "The gradients are those of the magnetic state, whose order, uneven filling of the orbitals or slight distortion can give a site a gradient or an asymmetry that the structure's symmetry forbids.", "The remaining notes are on the crystal's structure and ground state.", "r²SCAN can make the volume of a compound of divalent Eu 5% too small.", "r²SCAN puts europium's filled 4f states too high, so the real gap may be much wider than r²SCAN's.", "r²SCAN+rVV10 can choose the wrong magnetic order, or give one to a crystal that really has none."], "caution": "The crystal's structure or ground state is in some doubt; see the notes after the results.", "structure": {"cell": {"a": 5.51, "c": 16.507}, "sites": [["Rb", "4e", 0, 0, 0.3609], ["Eu", "2a", 0, 0, 0], ["Cl", "4c", 0, 0.5, 0], ["Cl", "4e", 0, 0, 0.17]], "relaxed_in": "r²SCAN+rVV10", "starting_structure": "a calculated one from the Open Quantum Materials Database"}, "values": {"sites": {"Eu": {"isomer_shift_mm_per_s": -12.8, "quadrupole_coupling_mm_per_s": -3.37, "Vzz_1e21_V_per_m2": -2.68, "asymmetry": 0, "Vzz_axis": "along c (towards a neighbouring Cl)"}}}, "ground_state": {"method": "r²SCAN+rVV10", "program": "dft", "energy_above_hull_meV_per_atom": 81, "magnetic_order": "ferromagnetic", "kind_of_order_is_decided_in_this_method": false}, "notes_on_the_results": {"notes": ["No hyperfine field is given, since in our tests at Eu and Gd its contact part was 3 to 8 times the whole measured field.", "The remaining notes are on the crystal's structure and ground state.", "The magnetic order is undecided, since the lowest states are too close to rank with confidence."]}, "run_times": {"this_property": ["r²SCAN+rVV10 single point with electric field gradients (7 atoms, 200 k-points, spin-polarised): 65 s on 4 vCPUs (Intel Xeon)."]}}